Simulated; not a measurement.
{"formula": "SrPdZn3", "space_group": "Cmcm", "property": "Bader charges", "method": {"name": "r²SCAN, with Bader's analysis of the density", "program": "our DFT code", "known_error": "In our tests on over 100 crystals, our DFT code's and VASP's mean charges of an element differed by 0.01 e in the median, and by about 0.3 e at most, in perchlorates, where our DFT code's match a calculation with all the electrons."}, "notes": ["Sites are numbered by element in the order of the structure's list, and are given only where an element's atoms differ by 0.05 e or more.", "A Bader charge is not an oxidation state: in a salt it's usually smaller, and in an alloy it also counts how the atoms share the space.", "Our own script averages the atoms' charges, and gives any maximum of the density on a bond between two like atoms of a non-metal or metalloid to those atoms.", "Electrons between the atoms, as in an electride, count as an atom's unless the density has a maximum there."], "structure": {"cell": {"a": 6.217, "b": 10.445, "c": 6.169}, "sites": [["Sr", "4c", 0, 0.2397, 0.25], ["Pd", "4c", 0, 0.6429, 0.25], ["Zn", "4c", 0, 0.8859, 0.25], ["Zn", "8e", 0.2757, 0, 0]], "relaxed_in": "r²SCAN", "starting_structure": "a calculated one from the Alexandria database"}, "values": {"mean_charges_e": {"Sr": 1.4, "Pd": -1.02, "Zn": -0.13}, "charges_of_unlike_sites_e": {"Zn1": -0.29, "Zn2": -0.04}, "mean_basin_volumes_Å3": {"Sr": 19.0, "Pd": 25.2, "Zn": 18.6}}, "ground_state": {"method": "r²SCAN", "program": "our DFT code", "energy_above_hull_meV_per_atom": 38, "magnetic_order": "none"}, "run_times": {"this_property": ["Our DFT code, r²SCAN single point with Bader charges (10 atoms, 448 k-points): 49 s on 4 vCPUs (AMD EPYC)."]}}